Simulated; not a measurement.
{"material": "Pn-3m SiC₂N₄(111), distorted by relaxation, on P6₃/mmc Ru(0001)", "what": "A dielectric film's permittivity, and the inverse capacitance of its ideal interface, calculated in r²SCAN+rVV10", "check_against_measurements": "The interface capacitance from this method failed its check against measurements, so it is only an ideal, abrupt interface's and shouldn't be taken for a real device's. On six measured capacitors it did worse than guessing, being about 60 m²/F too low for two of amorphous Al₂O₃, for which sapphire stood in, and from 7 too low to 9 too high for the others. The permittivities were far better than guessing, but also missed the bars that were set beforehand: the static one through a few crystals with soft modes, and the electronic one narrowly.", "cell": {"method": "Both lattices are from r²SCAN+rVV10 in VASP, and the electrode is strained to fit the film. This is the pair's smallest fit, whose faces needn't be those that would grow. The learned potential PET-MAD, with D3's dispersion, relaxed 32 placings and chose the endings and how the two lie. r²SCAN+rVV10 in our DFT code then relaxed the stack to 0.01 eV/Å, within any symmetry that it nearly had, and with the electrode's last 3 Å held where that potential left it. The DFT runs have no spin. It wasn't searched for unstable modes, and nothing tests whether the two would react.", "film": {"bulk_lattice_lengths_A": [6.639, 6.639, 6.639], "atoms": 84, "thickness_between_outer_atoms_A": 17.4, "plane_at_the_interface_before_relaxing": "1 Si and 1 N"}, "electrode": {"bulk_lattice_lengths_A": [2.699, 2.699, 4.267], "atoms": 72, "thickness_between_outer_atoms_A": 10.6, "plane_at_the_interface_before_relaxing": "12 Ru", "strain_in_the_plane": "+0.4% and +0.4%"}, "shortest_distance_across": "2.06 Å, from the electrode's Ru to the film's C"}, "warnings": ["Some of these results are doubtful; see the notes after them."], "definitions": "The permittivity is along the film's normal. For a film of thickness t, 1/C per area is t/(ε ε₀) plus this one interface's inverse capacitance, and a capacitor's other interface adds its own. t counts from where the film would begin if all its atoms had the density of its middle, and each Å by which that plane is moved into the film adds 11.29/ε m²/F. A negative value only means that the film acts thinner than t. The added oxide thickness is the same quantity in Å of SiO₂. The electrode's imperfect screening is included. A small part of that, the Fermi level's rise within its bands, was worked out from its levels outside the program. Here t counts from 1.00 Å above the electrode's highest atom. Our DFT code's own output counts t from the input's dielectric_boundary, midway between the two sides, and lacks that small part, so it prints another value.", "with_relaxed_ions": {"method": "r²SCAN+rVV10, on 3×3 k-points with 0.15 eV of Gaussian smearing. A charged sheet over the film draws in 3×10¹² electrons per cm², and the values come from a straight line through the potential's change in the film. The ions relax in its field, at 0 K, with the film free along its normal and in shear but clamped in its plane. Constant forces cancel those that the first relaxation left.", "program": "Our DFT code (PAW, 500 eV)", "known_error": "The permittivity was a median of 4% from measurements at room temperature, on 39 crystals, but four of the five measured above 30 came out 18 to 110% too high. The inverse capacitance failed its check, and in trials on about 40 stacks a thicker film, a tighter relaxation or an electrode's finer k-mesh moved it by up to 0.8 m²/F, but for one that then fell into another structure.", "warnings": ["Some of these results are doubtful; see the notes after them."], "why_null": "The film is too thin or uneven for one permittivity, which varies by 4% in its middle. The bulk crystal is unstable at 0 K in this functional, so the static permittivity depends on how the film has distorted. The inverse capacitance's own estimated error is 1.1 m²/F.", "errors_from_the_lines_bend_and_any_leak_alone": {"permittivity": 0.2, "inverse_capacitance_m2_per_F": 1.0}, "static_permittivity": null, "inverse_interface_capacitance_m2_per_F": null, "added_oxide_thickness_A": null, "notes_on_the_results": {"warnings": ["The gate stack's results may be inaccurate because the permittivity varies by 4.3% near the middle of the film. Use a thicker film of one material."]}}, "with_frozen_ions": {"method": "r²SCAN+rVV10, on 3×3 k-points with 0.15 eV of Gaussian smearing. A charged sheet over the film draws in 3×10¹² electrons per cm², and the values come from a straight line through the potential's change in the film. The ions are frozen.", "program": "Our DFT code (PAW, 500 eV)", "known_error": "The permittivity was 5% too high on average, against 36 measured crystals. This inverse capacitance wasn't compared with measurements. A k-mesh twice as fine moved it by up to 0.3 m²/F on ten electrodes. VASP repeated it within 0.5 on five of the six stacks that had a value in both codes.", "warnings": ["Some of these results are doubtful; see the notes after them."], "errors_from_the_lines_bend_and_any_leak_alone": {"permittivity": 0.03, "inverse_capacitance_m2_per_F": 0.5}, "electronic_permittivity": 2.41, "inverse_interface_capacitance_m2_per_F": -4.7, "added_oxide_thickness_A": -1.6, "notes_on_the_results": {"warnings": ["The gate stack's results may be inaccurate because the permittivity varies by 1.1% near the middle of the film. Use a thicker film of one material."]}}, "bulk_crystal": {"method": "The dielectric response of the film's bulk crystal in r²SCAN+rVV10, along the film's normal, at 0 K and in a fixed cell", "program": "our DFT code", "known_error": "Against measurements, the electronic value was 5% too high on average (41 crystals). The static one was a median of 5% off (43), but up to 60% too high where a mode is soft, and over three times too high in rutile.", "why_null": "The crystal has an unstable mode at 0 K, and so no static permittivity.", "pressure_at_this_lattice_GPa": -0.1, "static_permittivity": null, "electronic_permittivity": 2.49}, "structure": {"about": "As relaxed above. The first 84 atoms are the film's.", "cell_in_the_plane_A": [[9.39, 0.0], [-4.695, 8.132]], "symbols": "N Si N N N C C C C N N N Si N N Si N N N C C C C N N N Si N N Si N N N C C C C N N N Si N N Si N N N C C C C N N N Si N N Si N N N C C C C N N N Si N N Si N N N C C C C N N N Si N Ru Ru Ru Ru Ru Ru Ru Ru Ru Ru Ru Ru Ru Ru Ru Ru Ru Ru Ru Ru Ru Ru Ru Ru Ru Ru Ru Ru Ru Ru Ru Ru Ru Ru Ru Ru Ru Ru Ru Ru Ru Ru Ru Ru Ru Ru Ru Ru Ru Ru Ru Ru Ru Ru Ru Ru Ru Ru Ru Ru Ru Ru Ru Ru Ru Ru Ru Ru Ru Ru Ru Ru", "positions_A": "-4.00 7.15 34.28; 3.10 3.89 34.34; 4.52 3.51 35.12; 1.90 2.79 34.68; 2.62 5.47 34.51; -2.84 7.28 34.15; 5.53 2.82 35.15; 0.85 2.30 35.03; 2.71 6.61 34.91; 6.54 2.19 35.26; -0.17 1.79 35.41; 2.67 7.74 35.32; 3.09 9.29 34.77; -1.56 7.41 33.97; -6.26 9.32 33.07; -1.15 7.61 32.39; 0.44 7.16 32.00; -2.27 6.95 31.28; -1.14 9.37 32.03; -1.04 0.93 32.03; 1.40 6.52 31.69; -3.26 6.26 31.35; 3.49 2.39 32.25; 2.40 5.95 31.34; 5.17 5.53 31.31; 3.42 3.63 32.55; 3.65 4.85 31.24; -0.51 0.68 30.96; 3.51 3.89 29.85; -0.72 0.86 29.30; -4.31 8.01 28.49; 2.41 8.56 28.83; -0.46 2.48 28.87; 4.12 3.63 28.84; -3.28 7.44 28.28; 1.37 7.97 28.77; -0.59 3.66 29.00; -2.29 6.82 27.97; 0.28 7.44 28.71; -0.68 4.87 29.15; -0.73 6.22 28.13; 4.72 3.31 27.85; -0.16 5.73 26.60; 4.87 3.20 26.16; 5.96 1.97 25.81; 3.35 2.85 25.50; 5.45 4.65 25.53; -0.37 5.01 25.66; 7.05 1.47 25.71; 2.39 2.12 25.49; 5.29 5.84 25.35; 8.10 0.88 25.65; 1.39 1.45 25.49; 5.21 7.01 25.13; 0.15 0.50 24.87; -0.51 4.26 24.71; -0.01 0.78 23.20; -0.87 4.55 23.07; 0.49 4.19 22.14; -2.16 3.56 22.61; -1.31 6.17 22.88; 0.08 0.24 22.13; 1.42 3.45 21.95; -3.29 3.16 22.59; 3.46 -0.78 22.74; 2.36 2.74 21.67; 4.97 2.74 22.59; 3.46 0.43 22.65; 3.77 1.85 21.80; 0.15 -0.29 21.05; 4.31 1.44 20.24; 4.94 7.72 19.37; -2.85 7.30 18.89; 3.92 6.42 18.84; -0.20 1.00 18.56; 4.70 1.73 19.14; -1.92 6.63 19.34; 2.81 5.93 19.13; -0.16 2.29 18.41; -0.96 5.99 19.68; 1.76 5.38 19.34; -0.16 3.40 19.03; 0.15 5.10 18.61; 5.11 1.97 18.01; 5.10 4.68 6.00; 4.31 6.03 8.05; 5.10 4.68 10.17; 4.32 6.04 12.33; 5.09 4.69 14.47; 4.28 6.04 16.53; 7.45 0.61 6.00; 6.66 1.97 8.05; 7.45 0.61 10.17; 6.67 1.97 12.32; 7.45 0.62 14.43; 6.62 1.95 16.48; 2.75 6.03 6.00; 1.97 7.39 8.05; 2.75 6.03 10.16; 1.97 7.38 12.31; 2.76 6.03 14.44; 1.95 7.38 16.43; 2.75 3.32 6.00; 1.97 4.68 8.05; 2.75 3.32 10.18; 1.98 4.68 12.31; 2.74 3.32 14.45; 2.00 4.65 16.47; 5.10 1.97 6.00; 4.31 3.32 8.05; 5.10 1.97 10.16; 4.32 3.33 12.32; 5.10 1.97 14.42; 4.31 3.31 16.50; 0.40 7.39 6.00; 4.31 0.61 8.05; 0.40 7.39 10.17; 4.31 0.61 12.31; 0.40 7.40 14.42; 4.31 0.62 16.47; 0.40 4.68 6.00; -0.38 6.03 8.05; 0.40 4.68 10.17; -0.38 6.03 12.33; 0.41 4.68 14.43; -0.33 6.01 16.47; 2.75 0.61 6.00; 1.97 1.97 8.05; 2.75 0.61 10.17; 1.96 1.96 12.30; 2.75 0.60 14.45; 1.97 1.98 16.45; -1.94 6.03 6.00; -2.73 7.39 8.05; -1.94 6.03 10.17; -2.73 7.39 12.33; -1.95 6.03 14.43; -2.70 7.37 16.52; 7.45 3.32 6.00; 6.66 4.68 8.05; 7.45 3.32 10.17; 6.66 4.67 12.31; 7.45 3.33 14.48; 6.67 4.70 16.46; 0.40 1.97 6.00; -0.38 3.32 8.05; 0.40 1.97 10.16; -0.39 3.32 12.34; 0.39 1.97 14.44; -0.41 3.33 16.65; 5.10 7.39 6.00; 9.01 0.61 8.05; 5.10 7.39 10.17; 9.02 0.61 12.33; 5.10 7.38 14.46; 9.01 0.61 16.46"}, "notes_on_the_results": {"warnings": ["In the film's middle, bonds have changed by 0.01 Å rms and the spacing by −18.0%. So it is no longer quite the named crystal."]}, "run_times": ["structure search with the learned potential PET-MAD and D3 (156 atoms): 508 s on 16 vCPUs (AMD EPYC).", "r²SCAN+rVV10 relaxation of the stack in our DFT code (156 atoms): 2,031 s on 32 vCPUs (AMD EPYC).", "r²SCAN+rVV10 gating of the stack with frozen ions in our DFT code (156 atoms): 412 s on 32 vCPUs (AMD EPYC).", "r²SCAN+rVV10 gating of the stack with relaxed ions in our DFT code (156 atoms): 2,317 s on 60 vCPUs (Intel Xeon).", "r²SCAN+rVV10 dielectric response of the bulk crystal in our DFT code (14 atoms): 50 s on 16 vCPUs (AMD EPYC)."]}